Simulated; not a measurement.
{"formula": "Sc2Rh5SnB2", "space_group": "P4/mbm", "property": "orbital make-up of the electronic states", "method": {"name": "r²SCAN, with Löwdin's projections of the states", "program": "our DFT code", "known_error": "In our tests on 61 crystals, our DFT code and VASP agreed within 0.05 eV on a centre and 1 point on a share nine times in ten, but another choice of orbitals often changes a share by 10 to 60% of itself, and typically moves a centre by 0.1 eV, or by 0.3 for an early metal's d and 0.7 for a metal's p."}, "notes": ["Our DFT code projects the states on free atoms' orbitals, made orthogonal by Löwdin's method, and our own script averages over energy, so counts and shares are approximate.", "A shell's centre is the mean energy of the middle 80% of its filled states, over all its element's atoms, and its marks are the means around their 10% and 90% points. Its count includes its share of the bonds, so a formally empty shell has one too.", "Energies are from the Fermi level, and states are counted down to −12 eV, or −17 for Sc 3d, Sn 5s, Sn 5p and B 2p. A shell may have gaps between its marks, so its centre is a mean and needn't be a level. Weight in a distant band can pull a mark far out, and the centre too.", "Densities of states are of both spins, and are converged to about 5%, except beside narrow peaks and in dips. Those at the Fermi level are averaged over about 0.1 eV, so beside a steep edge they take in its tail.", "The rest of the states lies in shells that aren't named, such as most elements' outer s, or in no orbital, as between the atoms. Most metals' empty p shells aren't projected on, so their neighbours' counts and shares take in part of that weight.", "The d shell of Sc is wide enough to take in part of the neighbours' states, so its weight in the filled states and at the Fermi level can be too high.", "These states are calculated without spin–orbit coupling, which would split Sn 5p."], "structure": {"cell": {"a": 9.308, "c": 3.187}, "sites": [["Sc", "4g", 0.1744, 0.6744, 0], ["Rh", "2c", 0, 0.5, 0.5], ["Rh", "8j", 0.0721, 0.2226, 0.5], ["Sn", "2a", 0, 0, 0], ["B", "4g", 0.378, 0.878, 0]], "relaxed_in": "r²SCAN", "starting_structure": "a calculated one from the Alexandria database"}, "values": {"filled_shells": {"Sc 3d": {"electrons_per_atom": 1.7, "centre_eV": -2.94, "lower_mark_eV": -6.1, "upper_mark_eV": -0.7}, "Rh 4d": {"electrons_per_atom": 8.3, "centre_eV": -3.31, "lower_mark_eV": -5.7, "upper_mark_eV": -1.5}, "Sn 5s": {"electrons_per_atom": 1.3, "centre_eV": -8.88, "lower_mark_eV": -10.7, "upper_mark_eV": -5.0}, "Sn 5p": {"electrons_per_atom": 2.8, "centre_eV": -4.18, "lower_mark_eV": -7.0, "upper_mark_eV": -1.3}, "B 2p": {"electrons_per_atom": 2.5, "centre_eV": -4.52, "lower_mark_eV": -6.3, "upper_mark_eV": -1.4}}, "states_at_the_fermi_level_per_eV_per_atom": 0.2, "mean_states_per_eV_per_atom_in_ranges_from_the_fermi_level": {"−1.5 to 0 eV": 0.39, "−0.3 to 0 eV": 0.18, "0 to 0.3 eV": 0.24, "0 to 1.5 eV": 0.59}, "shares_at_the_fermi_level_percent": {"Rh 4d": 49, "Sc 3d": 21, "B 2p": 11, "Sn 5p": 5, "Sn 5s": 2, "the rest": 12}, "states_at_the_fermi_level_per_eV_per_atom_of_its_element": {"Sc 3d": 0.21, "Rh 4d": 0.2, "Sn 5s": 0.036, "Sn 5p": 0.097, "B 2p": 0.11}}, "ground_state": {"method": "r²SCAN", "program": "our DFT code", "energy_above_hull_meV_per_atom": 0, "magnetic_order": "none"}, "notes_on_the_results": {"notes": ["Within 1.5 eV of the Fermi level the density of states, per eV and atom and averaged over about 0.1 eV, is highest (1.01) at +1.35 eV. Within 1.5 eV of the Fermi level it is lowest (0.17) at −0.20 eV."]}, "run_times": {"this_property": ["Our DFT code, r²SCAN single point with density of states (20 atoms, 176 k-points, 1,029-point k-mesh for the density of states): 36 s on 16 vCPUs (AMD EPYC)."]}}